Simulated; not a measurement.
{"formula": "NpI4Cl", "space_group": "I4/m", "property": "band gap", "method": {"name": "HSE06, without phonons or spin–orbit coupling", "program": "dft", "known_error": "We have no test on such magnets, and in our tests on four magnetic dioxides of actinides HSE06 missed the measured gap by 0.3 eV on average."}, "notes": ["Whether the gap is direct is judged in the zone of the magnetic cell, which is twice as large as the crystal's primitive cell and folds its bands.", "Spin–orbit coupling, which is left out, splits a partly filled f shell, and may change this gap markedly.", "The remaining notes are on the crystal's structure and ground state.", "A partly filled 5f shell has several states in r²SCAN, and a calculation can end in one that is up to 0.1 eV per atom above the lowest, with another gap and another ranking of the magnetic orders.", "The ground state's moments on neptunium are the spins alone, without the orbital moments that spin–orbit coupling brings. The real moments on neptunium, and their order, may be quite different, or they may vanish.", "r²SCAN puts the filled 5f levels of neptunium too high and the empty ones too low, so the real gap may be much wider than r²SCAN's, as it was by 1.5 to 2 eV in our tests of three dioxides.", "r²SCAN+rVV10 can choose the wrong magnetic order, or give one to a crystal that really has none."], "caution": "The crystal's structure or ground state is in some doubt; see the notes after the results.", "values": {"band_gap_eV": 0.65, "gap_type": "direct", "least_direct_gap_eV": 0.65, "band_gap_with_spin_orbit_eV": null}, "structure": {"cell": {"a": 9.559, "c": 5.367}, "sites": [["Np", "2a", 0, 0, 0], ["I", "8h", 0.0856, 0.2884, 0], ["Cl", "2b", 0, 0, 0.5]], "relaxed_in": "r²SCAN+rVV10", "starting_structure": "a calculated one from the Alexandria database"}, "ground_state": {"method": "r²SCAN+rVV10", "program": "dft", "energy_above_hull_meV_per_atom": 157, "band_gap_eV": 0.53, "band_gap_with_spin_orbit_eV": 0.58, "magnetic_order": "antiferromagnetic", "kind_of_order_is_decided_in_this_method": false}, "notes_on_the_results": {"notes": ["HSE06 with spin–orbit coupling isn't set up here for magnets. The change that the coupling makes in r²SCAN+rVV10 would leave a gap of 0.70 eV, but what it does to this partly filled shell there needn't hold in HSE06.", "The remaining notes are on the crystal's structure and ground state.", "The magnetic order is undecided, since the lowest states are too close to rank with confidence.", "The gap depends on the order: in r²SCAN+rVV10 and on the same k-points, another state, with a net moment of 2.0 μB per formula unit, has a gap that is 0.11 eV narrower.", "In its magnetic order, a distortion strains the crystal by up to 0.4%, which is averaged out in the structure that is given."]}, "run_times": {"this_property": ["HSE06 single point with band energies, 2 runs (12 atoms, 24 k-points, bands at 5 k-points, spin-polarised): 15 to 24 min each on 32 vCPUs (Intel Xeon).", "PBEsol+U single point, 4 runs (12 atoms, 9 k-points, spin-polarised): 17 to 59 s each on 4 vCPUs (Intel Xeon), summing to 2.5 min.", "PBEsol+U search for the lowest filling of the orbitals (12 atoms, 9 k-points, spin-polarised, light settings): 5.9 min on 4 vCPUs (Intel Xeon).", "Together these used 22 vCPU-hours."]}}